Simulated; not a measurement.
{"formula": "Ba2VSe4", "space_group": "P2_1/m", "property": "infrared spectrum", "method": {"name": "r²SCAN+U+rVV10 (U = 1 eV on V), from the harmonic vibrations at Γ and the Born charges, with those charges from Berry phases, and with the electronic permittivity in HSE06", "program": "dft", "known_error": "In our tests of r²SCAN on 200 measured infrared and Raman lines of 41 crystals, half of the frequencies were within 1.6% and nine in ten within 7%, soft ones worst, but no intensity was compared with a measurement; none of those tests was on a magnet or was in r²SCAN+U+rVV10."}, "notes": ["By symmetry, the optical modes are 13Ag + 8Bg, seen in Raman spectra alone; and 7Au + 11Bu, seen in infrared spectra alone.", "Only a few kinds of bond are examined in naming a mode's motion, so it may also stretch others.", "The magnetic order has less symmetry than the atoms, and the modes are averaged over its domains, so any splitting that it causes is left out.", "The lines are at their harmonic, transverse frequencies. Stability away from Γ wasn't calculated. Intensities are areas, averaged over directions and for a mole of the formula as it's written. A relative one has the largest as 100, and is null where symmetry forbids the line. Brackets give the direction of the field that is absorbed. Only the main shares of the kinetic energy are given.", "The remaining notes are on the crystal's structure and ground state.", "r²SCAN+rVV10 can choose the wrong magnetic order, or give one to a crystal that really has none."], "caution": "The crystal's structure or ground state is in some doubt; see the notes after the results.", "values": {"infrared_active_lines": 18, "strongest_line_cm-1": 309, "its_intensity_km_per_mol": 441, "total_intensity_km_per_mol": 1450, "highest_polar_longitudinal_frequency_cm-1": 379, "lines": [{"frequency_cm-1": 51, "symmetry": "Ag", "relative_intensity": null, "raman_active": true, "kinetic_energy": "Ba 60%, Se 37%"}, {"frequency_cm-1": 54, "symmetry": "Bg", "relative_intensity": null, "raman_active": true, "kinetic_energy": "Ba 45%, Se 41%"}, {"frequency_cm-1": 55, "symmetry": "Au (∥ b)", "relative_intensity": 12, "raman_active": false, "kinetic_energy": "Se 76%, Ba 23%", "motion": "turns VSe₄ groups"}, {"frequency_cm-1": 59, "symmetry": "Bg", "relative_intensity": null, "raman_active": true, "kinetic_energy": "Ba 70%, Se 27%"}, {"frequency_cm-1": 59, "symmetry": "Au (∥ b)", "relative_intensity": 1, "raman_active": false, "kinetic_energy": "Ba 82%, Se 18%"}, {"frequency_cm-1": 63, "symmetry": "Ag", "relative_intensity": null, "raman_active": true, "kinetic_energy": "Se 55%, Ba 34%", "motion": "shifts VSe₄ groups"}, {"frequency_cm-1": 67, "symmetry": "Bu (⊥ b)", "relative_intensity": 6, "raman_active": false, "kinetic_energy": "Ba 87%"}, {"frequency_cm-1": 72, "symmetry": "Bg", "relative_intensity": null, "raman_active": true, "kinetic_energy": "Se 95%", "motion": "turns VSe₄ groups"}, {"frequency_cm-1": 73, "symmetry": "Ag", "relative_intensity": null, "raman_active": true, "kinetic_energy": "Ba 68%, Se 29%"}, {"frequency_cm-1": 73, "symmetry": "Au (∥ b)", "relative_intensity": 0, "raman_active": false, "kinetic_energy": "Se 84%, Ba 16%", "motion": "turns VSe₄ groups"}, {"frequency_cm-1": 80, "symmetry": "Bg", "relative_intensity": null, "raman_active": true, "kinetic_energy": "Ba 50%, Se 48%"}, {"frequency_cm-1": 81, "symmetry": "Ag", "relative_intensity": null, "raman_active": true, "kinetic_energy": "Ba 82%, Se 17%"}, {"frequency_cm-1": 86, "symmetry": "Bu (⊥ b)", "relative_intensity": 1, "raman_active": false, "kinetic_energy": "Se 84%, Ba 16%", "motion": "turns VSe₄ groups"}, {"frequency_cm-1": 87, "symmetry": "Bg", "relative_intensity": null, "raman_active": true, "kinetic_energy": "Se 96%", "motion": "turns VSe₄ groups"}, {"frequency_cm-1": 90, "symmetry": "Au (∥ b)", "relative_intensity": 0, "raman_active": false, "kinetic_energy": "Se 70%, V 21%", "motion": "bends VSe₄ groups"}, {"frequency_cm-1": 91, "symmetry": "Au (∥ b)", "relative_intensity": 9, "raman_active": false, "kinetic_energy": "Se 83%, Ba 16%", "motion": "bends VSe₄ groups"}, {"frequency_cm-1": 95, "symmetry": "Ag", "relative_intensity": null, "raman_active": true, "kinetic_energy": "Se 72%, Ba 24%"}, {"frequency_cm-1": 97, "symmetry": "Ag", "relative_intensity": null, "raman_active": true, "kinetic_energy": "Se 61%, Ba 29%"}, {"frequency_cm-1": 99, "symmetry": "Bg", "relative_intensity": null, "raman_active": true, "kinetic_energy": "Se 76%, Ba 15%", "motion": "bends VSe₄ groups"}, {"frequency_cm-1": 100, "symmetry": "Bu (⊥ b)", "relative_intensity": 20, "raman_active": false, "kinetic_energy": "Ba 76%, Se 23%"}, {"frequency_cm-1": 104, "symmetry": "Ag", "relative_intensity": null, "raman_active": true, "kinetic_energy": "Ba 59%, Se 35%"}, {"frequency_cm-1": 104, "symmetry": "Bu (⊥ b)", "relative_intensity": 26, "raman_active": false, "kinetic_energy": "Se 48%, Ba 46%"}, {"frequency_cm-1": 106, "symmetry": "Au (∥ b)", "relative_intensity": 20, "raman_active": false, "kinetic_energy": "Se 86%"}, {"frequency_cm-1": 107, "symmetry": "Bu (⊥ b)", "relative_intensity": 26, "raman_active": false, "kinetic_energy": "Se 43%, Ba 42%"}, {"frequency_cm-1": 113, "symmetry": "Bg", "relative_intensity": null, "raman_active": true, "kinetic_energy": "Se 84%", "motion": "bends VSe₄ groups"}, {"frequency_cm-1": 119, "symmetry": "Bu (⊥ b)", "relative_intensity": 3, "raman_active": false, "kinetic_energy": "Se 88%", "motion": "bends VSe₄ groups"}, {"frequency_cm-1": 121, "symmetry": "Ag", "relative_intensity": null, "raman_active": true, "kinetic_energy": "Se 67%, Ba 31%"}, {"frequency_cm-1": 128, "symmetry": "Bu (⊥ b)", "relative_intensity": 4, "raman_active": false, "kinetic_energy": "Se 60%, Ba 37%"}, {"frequency_cm-1": 128, "symmetry": "Ag", "relative_intensity": null, "raman_active": true, "kinetic_energy": "Se 92%", "motion": "bends VSe₄ groups"}, {"frequency_cm-1": 152, "symmetry": "Ag", "relative_intensity": null, "raman_active": true, "kinetic_energy": "Se 86%", "motion": "bends VSe₄ groups"}, {"frequency_cm-1": 154, "symmetry": "Bu (⊥ b)", "relative_intensity": 3, "raman_active": false, "kinetic_energy": "Se 92%", "motion": "bends VSe₄ groups"}, {"frequency_cm-1": 226, "symmetry": "Bu (⊥ b)", "relative_intensity": 4, "raman_active": false, "kinetic_energy": "Se 99%", "motion": "stretches V–Se symmetrically"}, {"frequency_cm-1": 227, "symmetry": "Ag", "relative_intensity": null, "raman_active": true, "kinetic_energy": "Se 99%", "motion": "stretches V–Se symmetrically"}, {"frequency_cm-1": 309, "symmetry": "Au (∥ b)", "relative_intensity": 100, "raman_active": false, "kinetic_energy": "V 66%, Se 34%", "motion": "stretches V–Se antisymmetrically"}, {"frequency_cm-1": 314, "symmetry": "Bg", "relative_intensity": null, "raman_active": true, "kinetic_energy": "V 66%, Se 33%", "motion": "stretches V–Se antisymmetrically"}, {"frequency_cm-1": 330, "symmetry": "Ag", "relative_intensity": null, "raman_active": true, "kinetic_energy": "V 73%, Se 27%", "motion": "stretches V–Se antisymmetrically"}, {"frequency_cm-1": 334, "symmetry": "Bu (⊥ b)", "relative_intensity": 67, "raman_active": false, "kinetic_energy": "V 73%, Se 26%", "motion": "stretches V–Se antisymmetrically"}, {"frequency_cm-1": 370, "symmetry": "Ag", "relative_intensity": null, "raman_active": true, "kinetic_energy": "V 75%, Se 25%", "motion": "stretches V–Se antisymmetrically"}, {"frequency_cm-1": 372, "symmetry": "Bu (⊥ b)", "relative_intensity": 26, "raman_active": false, "kinetic_energy": "V 74%, Se 26%", "motion": "stretches V–Se antisymmetrically"}]}, "structure": {"cell": {"a": 6.949, "b": 6.888, "c": 9.328, "beta": 109.42}, "sites": [["Ba", "2e", 0.1964, 0.25, 0.4156], ["Ba", "2e", 0.2907, 0.25, 0.9617], ["V", "2e", 0.7013, 0.25, 0.7863], ["Se", "2e", 0.862, 0.25, 0.0511], ["Se", "2e", 0.9182, 0.25, 0.6407], ["Se", "4f", 0.477, 0.5083, 0.7203]], "relaxed_in": "r²SCAN+rVV10", "starting_structure": "a calculated one from the Alexandria database"}, "ground_state": {"method": "r²SCAN+rVV10", "program": "dft", "energy_above_hull_meV_per_atom": 3, "magnetic_order": "ferromagnetic", "kind_of_order_is_decided_in_this_method": false}, "notes_on_the_results": {"notes": ["In r²SCAN+rVV10 the gap is under 0.3 eV, so the crystal was relaxed again in r²SCAN+U+rVV10, with a U of 1 eV on V. These results are for that crystal, and the structure that is given is the one from which it began. The new cell is 0.5% larger, and its gap on the k-mesh is 0.37 eV. In our tests HSE06's electronic permittivity was 5% below the measured one in MnO, and 7 to 25% below PBEsol+U's in four oxides.", "The Born charges, as means over directions and each element's atoms, are 2.62 for Ba, 2.70 for V and −1.98 for Se. A line's dipole needn't follow from the mean Born charges, since their principal values run from 1.83 to 3.62 for Ba, from 1.56 to 3.79 for V and from −3.57 to −1.29 for Se.", "The remaining notes are on the crystal's structure and ground state.", "The magnetic order is undecided, since an order that lay near or below parallel spins in rougher runs has no final run on this structure.", "A distortion to a lower symmetry shifts atoms by up to 0.01 Å, which is averaged out in the structure that is given.", "Calculated moments can open a gap as narrow as this crystal's in one that is really a metal, as r²SCAN's do in TaSe₂, though a real gap may also be wider."]}, "run_times": {"this_property": ["r²SCAN+U+rVV10 single point, 4 runs (spin-polarised): from 20 s (28 atoms, 12 k-points) to 1.9 min (28 atoms, 64 k-points) on 16 vCPUs (Intel Xeon), summing to 3.0 min.", "r²SCAN+U+rVV10 search for the lowest filling of the orbitals (28 atoms, 4 k-points, spin-polarised, light settings): 4.7 min on 16 vCPUs (Intel Xeon).", "r²SCAN+U+rVV10 relaxation, 2 runs (28 atoms, spin-polarised): 64 s (60 k-points, 2 steps) and 1.9 min (36 k-points, 6 steps) on 16 vCPUs.", "r²SCAN+U+rVV10 single point with band energies, 2 runs (14 atoms, 96 k-points, spin-polarised): 38 s (bands at 23 k-points) and 84 s (bands at 191 k-points) on 16 vCPUs (Intel Xeon).", "r²SCAN+U+rVV10 finite-difference Γ-point phonons with their ground state (14 atoms, 96 k-points, spin-polarised): 35 min on 16 vCPUs (Intel Xeon).", "r²SCAN+U+rVV10 single point with Berry-phase polarisation, 43 runs (14 atoms, 144 k-points, spin-polarised): 52 s to 4.0 min each on 16 vCPUs, summing to 76 min.", "HSE06 single point (14 atoms, 24 k-points, spin-polarised): 39 min on 16 vCPUs (Intel Xeon).", "HSE06 DFPT permittivity and Born charges with their ground state (14 atoms, 24 k-points, further k-points of its own for the field's response, spin-polarised): 35 min on 32 vCPUs (Intel Xeon).", "Together these used 62 vCPU-hours."]}}